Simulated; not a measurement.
{"formula": "K2CdPuS4", "space_group": "P2/m", "property": "Bader charges", "method": {"name": "r²SCAN+rVV10, with Bader's analysis of the density", "program": "our DFT code", "known_error": "In our tests on over 100 crystals, our DFT code's and VASP's mean charges of an element differed by 0.01 e in the median, and by about 0.3 e at most, in perchlorates, where our DFT code's match a calculation with all the electrons."}, "notes": ["A Bader charge is not an oxidation state: in a salt it's usually smaller, and in an alloy it also counts how the atoms share the space.", "Our own script averages the atoms' charges, and gives any maximum of the density on a bond between two like atoms of a non-metal or metalloid to those atoms.", "The values leave out spin–orbit coupling.", "The remaining notes are on the crystal's structure and ground state.", "A partly filled 5f shell has several states in r²SCAN, and a calculation can end in one that is up to 0.1 eV per atom above the lowest, with another gap and another ranking of the magnetic orders.", "r²SCAN puts the filled 5f levels of plutonium too high and the empty ones too low, so the real gap may be much wider than r²SCAN's.", "r²SCAN+rVV10 can choose the wrong magnetic order, or give one to a crystal that really has none."], "caution": "The crystal's structure or ground state is in some doubt; see the notes after the results.", "structure": {"cell": {"a": 6.81, "b": 4.052, "c": 7.656, "beta": 108.49}, "sites": [["K", "1a", 0, 0, 0], ["K", "1e", 0.5, 0.5, 0], ["Cd", "1f", 0, 0.5, 0.5], ["Pu", "1g", 0.5, 0, 0.5], ["S", "2m", 0.2396, 0, 0.7001], ["S", "2n", 0.2747, 0.5, 0.2939]], "relaxed_in": "r²SCAN+rVV10", "starting_structure": "a calculated one from the Alexandria database"}, "values": {"mean_charges_e": {"K": 0.8, "Cd": 1.01, "Pu": 1.98, "S": -1.15}, "mean_basin_volumes_Å3": {"K": 20.6, "Cd": 17.4, "Pu": 18.9, "S": 30.7}}, "ground_state": {"method": "r²SCAN+rVV10", "program": "our DFT code", "energy_above_hull_meV_per_atom": 22, "magnetic_order": "ferromagnetic", "kind_of_order_is_decided_in_this_method": false}, "notes_on_the_results": {"notes": ["The remaining notes are on the crystal's structure and ground state.", "The ground state's moments on plutonium are the spins alone, without the orbital moments that spin–orbit coupling brings. The real moments on plutonium, and their order, may be quite different, or they may vanish.", "The magnetic order is undecided, since the lowest states are too close to rank with confidence."]}, "run_times": {"this_property": ["Our DFT code, r²SCAN+rVV10 single point with Bader charges (8 atoms, 240 k-points, spin-polarised): 44 s on 16 vCPUs (Intel Xeon)."]}}